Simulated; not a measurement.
{"formula": "PbMnCl4", "space_group": "I4_1/amd", "property": "refractive index and optical absorption", "method": {"name": "r²SCAN+U+rVV10 by independent particles, moved to HSE06's gap, without excitons, local fields, phonons or spin–orbit coupling", "program": "dft", "known_error": "We have no test on magnets, and in our tests on 54 other crystals with direct gaps over 1.2 eV, it missed the refractive index measured below the gap by 3% on average."}, "notes": ["In a magnet one shift for all transitions is crude, and those within an ion's own shell, which colour many such crystals, are missing. If p, d or f levels of Pb form a band edge, spin–orbit coupling mixes them, which can brighten a weak or forbidden transition, though not one that parity forbids, and can shrink the spread between polarisations.", "Spin–orbit coupling, which is left out, narrows the band gap by an estimated 0.50 eV, and may move the onsets by as much.", "The onsets share the error of HSE06's gap. In our tests on 44 magnetic insulators of 3d metals, HSE06 missed the measured gap, mostly an edge of absorption, by 0.7 eV on average, and was usually too wide.", "The remaining notes are on the crystal's structure and ground state.", "In our tests on five chlorides and bromides, the gap in r²SCAN with a U was up to 1.5 eV too narrow.", "With spin–orbit coupling a gap in r²SCAN+U+rVV10 is usually too narrow, so it needn't be nearer the real one than the gap without.", "r²SCAN+U+rVV10 can choose the wrong magnetic order, or give one to a crystal that really has none."], "caution": "Some of these results are doubtful; see the notes after them.", "values": {"refractive_index_at_long_wavelengths": 1.88, "electronic_permittivity": 3.53, "refractive_index_at_589_nm": 1.93, "refractive_index_at_589_nm_by_polarisation": {"across c": 1.93, "along c": 1.94}, "birefringence_at_long_wavelengths": 0.018, "birefringence_at_589_nm": 0.016, "abbe_number": 23, "onset_of_direct_absorption_at_1_per_μm_eV": 4.73, "onset_above_band_gap_eV": 0.33, "onset_of_direct_absorption_at_10_per_μm_eV": 4.93, "direct_absorption_at_589_nm_per_μm": 0, "efficiency_of_an_ideal_solar_cell_0.5_μm_thick_by_direct_absorption_percent": 0.0}, "structure": {"origin_choice": 2, "cell": {"a": 9.199, "c": 8.402}, "sites": [["Pb", "4a", 0, 0.75, 0.125], ["Mn", "4b", 0, 0.25, 0.375], ["Cl", "16h", 0, 0.0627, 0.1842]], "relaxed_in": "r²SCAN+U+rVV10 (U = 1.7 eV on Mn)", "starting_structure": "a calculated one from the Alexandria database"}, "ground_state": {"method": "r²SCAN+U+rVV10", "program": "dft", "energy_above_hull_meV_per_atom": 93, "magnetic_order": "antiferromagnetic"}, "notes_on_the_results": {"notes": ["Every transition is moved up by 0.66 eV, which makes the least direct gap 4.61 eV, as in HSE06. The band gap in HSE06 is 4.40 eV, and without phonons nothing is absorbed between the two.", "The transition across r²SCAN+U+rVV10's least direct gap is weak: its Kane energy 2|p|²/m is 0.07 eV, as a mean over polarisations (0.10 across c and 0.00 along c). The first transition at that point whose mean Kane energy is 1 eV or more lies 0.75 eV higher.", "Some polarisation reaches 1 per μm at 4.71 eV, and at 4.96 eV all of them do, a spread of 0.25 eV. By axis, it is first reached at 4.72 eV across c and 4.96 eV along c.", "Up to 12 eV, the mean ε₂, smoothed by 0.1 eV, has a peak of 5.5 at 6.5 eV.", "The order of its spins splits polarisations that the given structure makes alike, so the spread of the onsets is unsure, and the birefringence may owe something to that order."]}, "run_times": {"this_property": ["HSE06 single point with band energies (24 atoms, 9 k-points, bands at 7 k-points, spin-polarised): 2.0 min on 16 vCPUs (Intel Xeon).", "r²SCAN+U+rVV10 single point with independent-particle optics (24 atoms, 64 k-points, 32-point k-mesh for the optics, 259 bands, k·p interpolation between the k-points, spin-polarised): 2.9 min on 16 vCPUs (Intel Xeon).", "r²SCAN+U+rVV10 single point with independent-particle optics (24 atoms, 64 k-points, 1 k-point for the optics, 80 empty bands, spin-polarised): 1.9 min on 16 vCPUs (Intel Xeon).", "Together these used 1.8 vCPU-hours."]}}